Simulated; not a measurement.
{"material": "amorphous Hf₀.₉Al₀.₁O₁.₁₉N₀.₅₁ on monolayer MoS₂", "family": "amorphous insulators on monolayer channels", "design": {"channel": "MoS2", "host": "Hf", "guest": "Al", "share": 0.1, "nitrogen": 0.3}, "what": "one periodic stack of amorphous Hf₀.₉Al₀.₁O₁.₁₉N₀.₅₁ and monolayer MoS₂, with two interfaces", "formula": "Al4Hf37Mo12H8N22O51S24", "method": "A stack is periodic, with one perfect trigonal prismatic sheet of 12 formula units between the two faces of a film of the insulator. The film was melted and quenched alone by the learned potential PET-MAD, with every mass set to 25 u, and four hydrogens on each face, which extra anions balance (two H₂O in an oxide). Restraints kept it within 21 Å, the anions apart, and each hydrogen on an anion near its face. That potential, with D3's dispersion, laid the sheet on the film and set the stack's height. Then r²SCAN+rVV10 relaxed its atoms for up to about eight steps at Γ, and r²SCAN at one other k-point lined up the sheet and the film's middle by the potentials at their atoms. The insulator's edges are medians over 6 cells of the glass alone, which PET-MAD quenched and r²SCAN relaxed. They are from PBE0 with 1/ε∞ of exact exchange, in one snapshot of PET-MAD's zero-point and 300 K vibrations. The sheet is cut from the 2H crystal, as r²SCAN+rVV10 relaxes that. Its edges are the free sheet's in HSE06, each moved as spin–orbit coupling moves r²SCAN's. The code is our DFT code, but for the crystal, the spin–orbit shifts and the glass's ε∞, which are VASP's.", "check_against_measurements": {"summary": "This method failed its check, against 20 barriers for holes by photoemission on MoS₂ and WS₂ of one or more layers. A change of insulator was 1.31 eV off (root mean square), where 0.5 was allowed and predicting no change gives 1.28. The values were 1.0 eV off, and the worst, one each of TiO₂ and ZnO, 2.5 eV. Three changes of channel on silica were 0.95 eV off, against 0.57. Six conduction edges by internal photoemission were from 0.4 eV too low to 1.4 eV too high. These figures are from before hydrogen was tethered to the anions in the melt. The channel's gap, which the barrier for electrons subtracts, is unchecked, as are the density, the permittivity and the bonds.", "properties": {}}, "caveats": ["The barriers rest on the dipoles of the film's faces, which the potential and the assumed amount of hydrogen set, and the standard errors leave that out. The potential feels no long-range field, and nothing keeps a film unpolarised. So a stack's barriers are for the film's middle, between faces whose own can differ by 2 eV. An insulator that is grown on a sheet may meet it quite differently, and its screening of the sheet's gap isn't included.", "A stack has a gap if r²SCAN gives it over 0.3 eV at its one k-point. The others are averaged in, and the mean is unsound if they are the majority.", "By our own rule, a cell is partly crystallised if its cations' strongest Bragg peak is over half a perfect crystal's. Glassy ones have 0.15 to 0.4 of it, and some lie between.", "The hybrid's gaps of these glasses can miss those of real films by about 2 eV either way. Silica's is 9.9 eV against a measured 8.9 (Afanas'ev and Stesmans, 2000).", "The quick quench leaves defects in some films, such as molecules of water, or silicon with under four anions."], "against_photoemission": "This very pair wasn't compared. In the check's HfO₂ on multilayer MoS₂, the barrier for holes is 0.19 eV above the median of 2 series of measurements (whose values span 0.2 eV). Nitrogen moves the valence edge, and this design may miss by another amount.", "this_stack": {"electron_barrier_ev": 1.675, "hole_barrier_ev": 0.617, "r2scan_gap_at_one_k_point_ev": 1.887}, "mean_of_all_stacks": {"electron_barrier_ev": 1.854, "hole_barrier_ev": 0.437, "percent_with_a_gap": 100.0}, "partly_crystallised": false, "strongest_bragg_peak_of_the_cations": 0.293, "closest_pair_across_without_hydrogen": {"atoms": "S–O", "angstrom": 2.92}, "hydrogens_on_no_anion": 0, "oxygens_with_two_or_more_hydrogens": 0, "quench_ps": 13.8, "structure_from_learned_potential": {"lattice_angstrom": [[11.0, 0.0, 0.0], [-5.5, 9.526, 0.0], [0.0, 0.0, 24.899]], "sites_fractional": [["Mo", 0.1466, 0.6634, 0.0713], ["S", 0.814, 0.3306, 0.0076], ["S", 0.8141, 0.3343, 0.1314], ["Mo", 0.3138, 0.9977, 0.0717], ["S", 0.9823, 0.6656, 0.0083], ["S", 0.9799, 0.6635, 0.1332], ["Mo", 0.1481, 0.1632, 0.071], ["S", 0.8147, 0.8298, 0.0085], ["S", 0.814, 0.8299, 0.1334], ["Mo", 0.314, 0.4968, 0.071], ["S", 0.9811, 0.163, 0.0086], ["S", 0.9804, 0.1633, 0.133], ["Mo", 0.4803, 0.8296, 0.071], ["S", 0.1479, 0.4977, 0.0084], ["S", 0.1468, 0.4972, 0.1334], ["Mo", 0.4807, 0.3303, 0.071], ["S", 0.1483, 0.9972, 0.0088], ["S", 0.1473, 0.9975, 0.1337], ["Mo", 0.6475, 0.6631, 0.0708], ["S", 0.314, 0.3299, 0.0086], ["S", 0.3143, 0.3306, 0.1334], ["Mo", 0.8137, 0.9959, 0.0708], ["S", 0.4808, 0.6635, 0.0085], ["S", 0.481, 0.6634, 0.1336], ["Mo", 0.6467, 0.1639, 0.0704], ["S", 0.3127, 0.8304, 0.0101], ["S", 0.3141, 0.8303, 0.1337], ["Mo", 0.8141, 0.4988, 0.0696], ["S", 0.4789, 0.163, 0.0088], ["S", 0.4818, 0.1648, 0.1337], ["Mo", 0.9817, 0.8307, 0.0711], ["S", 0.6461, 0.4968, 0.008], ["S", 0.6483, 0.4974, 0.1329], ["Mo", 0.9807, 0.3307, 0.0705], ["S", 0.6469, 0.9962, 0.0083], ["S", 0.6466, 0.9965, 0.1327], ["Hf", 0.1192, 0.4624, 0.5126], ["Hf", 0.7906, 0.9473, 0.3693], ["O", 0.0041, 0.6484, 0.3276], ["N", 0.1188, 0.6376, 0.5311], ["O", 0.6304, 0.2623, 0.4356], ["O", 0.7883, 0.1065, 0.6204], ["O", 0.3575, 0.5564, 0.6871], ["N", 0.6687, 0.8236, 0.5731], ["O", 0.6226, 0.2626, 0.3214], ["Hf", 0.6375, 0.4142, 0.711], ["O", 0.882, 0.1135, 0.7268], ["N", 0.3193, 0.9081, 0.7289], ["N", 0.8504, 0.5328, 0.7252], ["Hf", 0.892, 0.869, 0.5933], ["O", 0.2225, 0.762, 0.4071], ["Hf", 0.4957, 0.0854, 0.4837], ["O", 0.581, 0.5139, 0.4943], ["O", 0.341, 0.1186, 0.364], ["O", 0.6061, 0.4919, 0.3815], ["Hf", 0.6619, 0.1467, 0.3725], ["Hf", 0.9611, 0.5313, 0.7897], ["O", 0.9318, 0.2914, 0.5299], ["Hf", 0.6964, 0.4629, 0.4484], ["O", 0.544, 0.2331, 0.5449], ["O", 0.4385, 0.6897, 0.4658], ["O", 0.516, 0.5298, 0.6034], ["O", 0.0725, 0.884, 0.5379], ["O", 0.2791, 0.9716, 0.6182], ["N", 0.4137, 0.7288, 0.7811], ["O", 0.7812, 0.8074, 0.6652], ["Hf", 0.7002, 0.0989, 0.6993], ["O", 0.0345, 0.9637, 0.6547], ["O", 0.9268, 0.372, 0.6258], ["O", 0.537, 0.3463, 0.7859], ["Hf", 0.5765, 0.7093, 0.6497], ["O", 0.1126, 0.451, 0.4319], ["O", 0.7412, 0.8438, 0.7804], ["Hf", 0.6141, 0.2146, 0.8146], ["Hf", 0.7503, 0.2803, 0.5729], ["N", 0.4826, 0.9825, 0.408], ["O", 0.13, 0.2816, 0.6695], ["O", 0.2959, 0.0448, 0.4696], ["Hf", 0.0022, 0.2348, 0.6036], ["N", 0.8029, 0.4636, 0.5208], ["N", 0.8378, 0.1497, 0.4154], ["Hf", 0.3192, 0.8634, 0.808], ["Al", 0.6266, 0.6364, 0.3404], ["N", 0.5785, 0.8815, 0.6932], ["O", 0.719, 0.0468, 0.3204], ["Hf", 0.1478, 0.878, 0.688], ["O", 0.1296, 0.7086, 0.8197], ["O", 0.5055, 0.5151, 0.2943], ["O", 0.3, 0.2182, 0.5756], ["N", 0.8174, 0.7708, 0.3364], ["Hf", 0.5797, 0.9457, 0.5882], ["Hf", 0.4325, 0.1696, 0.6194], ["O", 0.1017, 0.914, 0.3819], ["Hf", 0.4286, 0.5508, 0.7622], ["O", 0.8009, 0.7182, 0.5273], ["Hf", 0.161, 0.0905, 0.5196], ["Hf", 0.9394, 0.22, 0.2791], ["Hf", 0.6862, 0.5217, 0.5698], ["O", 0.0028, 0.8149, 0.7447], ["O", 0.6034, 0.1704, 0.8929], ["O", 0.9828, 0.3589, 0.3381], ["O", 0.6603, 0.2422, 0.7292], ["Hf", 0.2942, 0.4436, 0.2958], ["O", 0.08, 0.1633, 0.4616], ["Hf", 0.054, 0.2569, 0.3958], ["O", 0.585, 0.7666, 0.361], ["N", 0.4297, 0.8823, 0.8886], ["Hf", 0.1616, 0.0721, 0.3183], ["Hf", 0.3447, 0.7511, 0.6967], ["Hf", 0.9073, 0.9204, 0.7311], ["O", 0.6784, 0.0901, 0.5214], ["Al", 0.9565, 0.7453, 0.3682], ["Hf", 0.3196, 0.3837, 0.6286], ["O", 0.8009, 0.1957, 0.2254], ["N", 0.1422, 0.6993, 0.6581], ["N", 0.2911, 0.6091, 0.3356], ["O", 0.5883, 0.5759, 0.7153], ["O", 0.8054, 0.3821, 0.8293], ["N", 0.3999, 0.2647, 0.6841], ["O", 0.8916, 0.6678, 0.6036], ["O", 0.8958, 0.6407, 0.4308], ["Hf", 0.416, 0.7631, 0.3971], ["Hf", 0.3278, 0.2021, 0.7647], ["O", 0.2517, 0.3237, 0.3603], ["Hf", 0.476, 0.309, 0.3311], ["O", 0.6209, 0.0361, 0.7871], ["N", 0.7624, 0.8849, 0.4516], ["O", 0.1252, 0.3446, 0.2493], ["Hf", 0.6234, 0.7267, 0.4975], ["Al", 0.601, 0.8711, 0.771], ["O", 0.1065, 0.0924, 0.7574], ["O", 0.0484, 0.429, 0.76], ["Hf", 0.1067, 0.5709, 0.3639], ["N", 0.9885, 0.0975, 0.3325], ["O", 0.3803, 0.0802, 0.8147], ["Hf", 0.8493, 0.0751, 0.4893], ["N", 0.2818, 0.3591, 0.7825], ["N", 0.9763, 0.0653, 0.5566], ["N", 0.3207, 0.2405, 0.2726], ["O", 0.578, 0.1093, 0.6307], ["N", 0.6905, 0.396, 0.6295], ["Hf", 0.9296, 0.5434, 0.6532], ["O", 0.0977, 0.9214, 0.2662], ["Hf", 0.0836, 0.272, 0.7466], ["Hf", 0.9656, 0.6796, 0.51], ["O", 0.42, 0.926, 0.5365], ["Al", 0.2754, 0.9537, 0.4042], ["Hf", 0.2535, 0.7881, 0.5832], ["N", 0.4058, 0.7605, 0.6156], ["N", 0.1957, 0.3936, 0.5705], ["H", 0.084, 0.8278, 0.2671], ["H", 0.8547, 0.7962, 0.2979], ["H", 0.7011, 0.1385, 0.2288], ["H", 0.335, 0.2309, 0.2327], ["H", 0.6835, 0.2249, 0.9156], ["H", 0.359, 0.8421, 0.9194], ["H", 0.4986, 0.9866, 0.8984], ["H", 0.4849, 0.8309, 0.8904]]}, "structure_after_r2scan": {"lattice_angstrom": [[11.0, 0.0, 0.0], [-5.5, 9.526, 0.0], [0.0, 0.0, 24.899]], "sites_fractional": [["Mo", 0.1358, 0.721, 0.0778], ["S", 0.803, 0.3878, 0.0143], ["S", 0.8029, 0.3893, 0.1396], ["Mo", 0.3029, 0.0553, 0.0776], ["S", 0.9704, 0.7223, 0.0147], ["S", 0.9688, 0.721, 0.1403], ["Mo", 0.1369, 0.2218, 0.0771], ["S", 0.8032, 0.8878, 0.0148], ["S", 0.8031, 0.8881, 0.1404], ["Mo", 0.3028, 0.5546, 0.0775], ["S", 0.9693, 0.2213, 0.0145], ["S", 0.9697, 0.2203, 0.1392], ["Mo", 0.4693, 0.8879, 0.0773], ["S", 0.1362, 0.5549, 0.0149], ["S", 0.1357, 0.5541, 0.1405], ["Mo", 0.4703, 0.3887, 0.0771], ["S", 0.1365, 0.0548, 0.0147], ["S", 0.1365, 0.0561, 0.1403], ["Mo", 0.6364, 0.7213, 0.0775], ["S", 0.3035, 0.3888, 0.0145], ["S", 0.3043, 0.3885, 0.14], ["Mo", 0.8025, 0.0542, 0.0773], ["S", 0.4695, 0.721, 0.0149], ["S", 0.4696, 0.7214, 0.1403], ["Mo", 0.6366, 0.2213, 0.0771], ["S", 0.3017, 0.8879, 0.0153], ["S", 0.3029, 0.8884, 0.1404], ["Mo", 0.803, 0.5551, 0.0768], ["S", 0.4696, 0.2213, 0.0145], ["S", 0.4706, 0.2222, 0.1399], ["Mo", 0.9701, 0.8885, 0.0776], ["S", 0.6364, 0.5554, 0.0143], ["S", 0.6368, 0.5547, 0.1401], ["Mo", 0.9693, 0.3879, 0.0774], ["S", 0.636, 0.054, 0.0146], ["S", 0.6355, 0.0541, 0.1399], ["Hf", 0.1242, 0.4442, 0.511], ["Hf", 0.7929, 0.9297, 0.3667], ["O", 0.0076, 0.6284, 0.3246], ["N", 0.1168, 0.6146, 0.5322], ["O", 0.6344, 0.2432, 0.4323], ["O", 0.7935, 0.0791, 0.6193], ["O", 0.3642, 0.5402, 0.6862], ["N", 0.6719, 0.8033, 0.5707], ["O", 0.6202, 0.2408, 0.3179], ["Hf", 0.6436, 0.3972, 0.7086], ["O", 0.8864, 0.0963, 0.7255], ["N", 0.3216, 0.8886, 0.7281], ["N", 0.8564, 0.5135, 0.7205], ["Hf", 0.8943, 0.8503, 0.5909], ["O", 0.2266, 0.7438, 0.4055], ["Hf", 0.4978, 0.0656, 0.4815], ["O", 0.5832, 0.4925, 0.4915], ["O", 0.3416, 0.0986, 0.3618], ["O", 0.6096, 0.4738, 0.3789], ["Hf", 0.6635, 0.1276, 0.3698], ["Hf", 0.9676, 0.5168, 0.786], ["O", 0.9368, 0.2727, 0.5284], ["Hf", 0.7, 0.4436, 0.4457], ["O", 0.5458, 0.2133, 0.541], ["O", 0.4394, 0.6671, 0.4636], ["O", 0.5186, 0.5114, 0.6014], ["O", 0.0783, 0.8659, 0.5367], ["O", 0.2858, 0.956, 0.6172], ["N", 0.4174, 0.7117, 0.7795], ["O", 0.784, 0.7899, 0.6629], ["Hf", 0.7054, 0.0811, 0.696], ["O", 0.0369, 0.9472, 0.6526], ["O", 0.9248, 0.3478, 0.6243], ["O", 0.5422, 0.3303, 0.7835], ["Hf", 0.5796, 0.6903, 0.648], ["O", 0.1126, 0.4321, 0.4303], ["O", 0.7432, 0.8244, 0.7775], ["Hf", 0.618, 0.197, 0.8117], ["Hf", 0.7543, 0.2628, 0.5688], ["N", 0.4865, 0.9638, 0.4048], ["O", 0.1338, 0.2651, 0.6677], ["O", 0.2986, 0.0252, 0.4672], ["Hf", 0.0046, 0.2144, 0.602], ["N", 0.8056, 0.4448, 0.5184], ["N", 0.8414, 0.1306, 0.4128], ["Hf", 0.3259, 0.8461, 0.807], ["Al", 0.6285, 0.6174, 0.3376], ["N", 0.5807, 0.8643, 0.6909], ["O", 0.7258, 0.0323, 0.3165], ["Hf", 0.1522, 0.8622, 0.6867], ["O", 0.1365, 0.6922, 0.8186], ["O", 0.5062, 0.4965, 0.2918], ["O", 0.3044, 0.1999, 0.5744], ["N", 0.8193, 0.7509, 0.3337], ["Hf", 0.5828, 0.9261, 0.586], ["Hf", 0.4391, 0.1537, 0.6172], ["O", 0.1041, 0.8927, 0.3782], ["Hf", 0.4359, 0.5337, 0.761], ["O", 0.8054, 0.7004, 0.5231], ["Hf", 0.165, 0.0733, 0.518], ["Hf", 0.9389, 0.2049, 0.2771], ["Hf", 0.6883, 0.5035, 0.5673], ["O", 0.0033, 0.795, 0.7425], ["O", 0.6089, 0.1576, 0.8913], ["O", 0.9914, 0.3419, 0.3361], ["O", 0.6606, 0.2208, 0.7265], ["Hf", 0.2955, 0.4229, 0.2941], ["O", 0.0853, 0.1451, 0.4592], ["Hf", 0.0597, 0.2392, 0.3942], ["O", 0.5875, 0.7483, 0.3581], ["N", 0.4297, 0.8713, 0.8913], ["Hf", 0.1611, 0.0507, 0.316], ["Hf", 0.3465, 0.7308, 0.6952], ["Hf", 0.9099, 0.9026, 0.7283], ["O", 0.6821, 0.0712, 0.5192], ["Al", 0.9578, 0.7238, 0.365], ["Hf", 0.3231, 0.3647, 0.6272], ["O", 0.8049, 0.2295, 0.2328], ["N", 0.1455, 0.6842, 0.6566], ["N", 0.2938, 0.5894, 0.3342], ["O", 0.5937, 0.5581, 0.7128], ["O", 0.8121, 0.3668, 0.8249], ["N", 0.4035, 0.2453, 0.6824], ["O", 0.8918, 0.6494, 0.6007], ["O", 0.8992, 0.6196, 0.4278], ["Hf", 0.4189, 0.743, 0.395], ["Hf", 0.333, 0.1846, 0.7629], ["O", 0.2587, 0.3052, 0.3594], ["Hf", 0.4757, 0.2893, 0.33], ["O", 0.6236, 0.0175, 0.7864], ["N", 0.7625, 0.8658, 0.4489], ["O", 0.1265, 0.3219, 0.2471], ["Hf", 0.6262, 0.7059, 0.4949], ["Al", 0.6049, 0.8545, 0.7686], ["O", 0.1132, 0.0756, 0.7547], ["O", 0.0573, 0.4161, 0.7565], ["Hf", 0.1095, 0.5527, 0.3627], ["N", 0.992, 0.0811, 0.3309], ["O", 0.3882, 0.0647, 0.8132], ["Hf", 0.8514, 0.0557, 0.4869], ["N", 0.2868, 0.342, 0.7801], ["N", 0.9808, 0.0463, 0.5534], ["N", 0.3226, 0.2213, 0.271], ["O", 0.587, 0.0935, 0.627], ["N", 0.6905, 0.376, 0.6263], ["Hf", 0.9358, 0.5263, 0.6488], ["O", 0.0915, 0.9029, 0.2622], ["Hf", 0.0879, 0.2545, 0.7447], ["Hf", 0.97, 0.6627, 0.5073], ["O", 0.4229, 0.906, 0.5339], ["Al", 0.2777, 0.9349, 0.4019], ["Hf", 0.2562, 0.7708, 0.5813], ["N", 0.4076, 0.7417, 0.6138], ["N", 0.199, 0.3743, 0.5693], ["H", 0.0842, 0.8119, 0.2605], ["H", 0.8575, 0.7774, 0.2954], ["H", 0.7125, 0.2079, 0.2446], ["H", 0.3347, 0.2108, 0.2311], ["H", 0.6919, 0.2121, 0.9125], ["H", 0.3561, 0.8387, 0.921], ["H", 0.502, 0.9763, 0.899], ["H", 0.4793, 0.8153, 0.8962]]}, "definitions": "The barrier for holes is the channel's valence edge less the insulator's, and that for electrons is the insulator's conduction edge less the channel's. By our own rule, the glass's valence edge passes over one filled level for every 20 anions, which in oxides usually puts it 0.2 to 0.7 eV under the highest, and with nitrogen can put it further. Its conduction edge passes over up to as many empty levels that are spread over fewer than ten atoms.", "run_times": ["r²SCAN and HSE06 on the channel in our DFT code, 2 runs (3 to 12 atoms): 8 to 30 s each on 16 vCPUs (AMD EPYC, Intel Xeon).", "melt, quench and vibrations of the glass with PET-MAD, 6 runs (105 atoms): 884 to 3,028 s each on 4 vCPUs (AMD EPYC, Intel Xeon).", "r²SCAN relaxation of the glass in our DFT code, 6 runs (105 atoms): 165 to 512 s each on 16 vCPUs (AMD EPYC, Intel Xeon).", "levels of the glass in our DFT code, once with HSE06 and twice with dielectric-dependent PBE0, 6 runs (105 atoms): 536 to 952 s each on 16 vCPUs (AMD EPYC, Intel Xeon).", "melt and quench of the film with PET-MAD, 16 runs (122 atoms): 1,009 to 1,799 s each on 4 vCPUs (AMD EPYC, Intel Xeon).", "relaxation of the sheet on the film with PET-MAD and D3, 16 runs (158 atoms): 444 to 797 s each on 4 vCPUs (AMD EPYC).", "r²SCAN+rVV10 relaxation of the stack in our DFT code, 16 runs (158 atoms): 113 to 190 s each on 16 vCPUs (AMD EPYC, Intel Xeon)."]}